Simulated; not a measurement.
{"formula": "TeO3", "space_group": "P6_322", "property": "Pockels effect", "method": {"name": "r²SCAN perturbation theory for χ⁽²⁾, the Raman tensors, the Born charges and the vibrations at Γ, in a clamped cell at 0 K and at low optical frequency", "program": "The DFT code, with our own scripts for combining those by Veithen, Gonze and Ghosez's formula", "known_error": "In our tests on three crystals whose gaps in r²SCAN are under 1.5 eV, CdSe's r was 0.9 times the measured one, GaAs's 1.4 times, and CuCl's had the wrong sign."}, "notes": ["r is in Voigt's notation, with x along a and z along c. Symmetry gives the entries that aren't listed, and all change sign in the inverted crystal.", "Each largest value is over all polarisations of the light and directions of the field. The field's sense, which isn't given, is the one that makes r positive, and its parts' signs follow that.", "A field E changes the refractive index n by −n³rE/2.", "The values leave out spin–orbit coupling."], "structure": {"cell": {"a": 4.77, "c": 4.45}, "sites": [["Te", "2c", "1/3", "2/3", 0.25], ["O", "6g", 0.3395, 0, 0]], "relaxed_in": "r²SCAN", "starting_structure": "a calculated one from the Open Quantum Materials Database"}, "values": {"largest_r_pm_per_V": 0.41, "largest_n3r_pm_per_V": 4.58, "largest_n3r_over_the_permittivity_along_the_field_pm_per_V": 0.41, "of_the_largest_r": {"light_polarised": "at θ = 45° from z, at any φ", "field": "at θ = 90° from z and at the light's φ plus 90°", "electrons_part_pm_per_V": 0.0, "ions_part_pm_per_V": 0.41, "clamped_permittivity_along_the_field": 11.3, "vibrations_that_give_most": [{"frequency_cm-1": 477, "part_pm_per_V": 0.3, "kinetic_energy": "89% on O and 11% on Te"}, {"frequency_cm-1": 296, "part_pm_per_V": 0.24, "kinetic_energy": "87% on O and 13% on Te"}, {"frequency_cm-1": 698, "part_pm_per_V": -0.13, "kinetic_energy": "97% on O"}]}, "r_pm_per_V": {"r41": 0.41}, "electrons_parts_pm_per_V": {"r41": 0.0}, "ions_parts_pm_per_V": {"r41": 0.41}, "refractive_indices_for_light_polarised": {"across c": 2.207, "along c": 2.259}}, "ground_state": {"method": "r²SCAN", "program": "dft", "energy_above_hull_meV_per_atom": 76, "magnetic_order": "none"}, "notes_on_the_results": {"notes": ["The electrons' response keeps r²SCAN's own gap, which is about 0.9 eV on its k-mesh, though a mesh can miss the band edges. The cell is clamped, as above its acoustic resonances, so the part that a piezoelectric strain adds is left out.", "The product n³r is largest for about the same light and field as r.", "The ratio of n³r to the clamped permittivity along the field is largest for about the same light and field as r.", "The remaining notes are on the crystal's structure and ground state.", "The crystal lies 76 meV per atom above another structure of this formula, a measured one (COD 7035629) in space group R-3c.", "At its size, the gap in r²SCAN is typically 20 to 40% too narrow, by our tests, and can be under half the real one."]}, "run_times": {"this_property": ["r²SCAN DFPT Raman tensors and χ⁽²⁾ with their ground state (8 atoms, 5×5×5 k-mesh, 9×9×9 k-mesh for the density and further k-points of its own for the field's response): 88 s on 16 vCPUs (Intel Xeon).", "r²SCAN DFPT Γ-point phonons, permittivity and Born charges with their ground state (8 atoms, 7×7×7 k-mesh, further k-points of its own for the field's response): 36 s on 16 vCPUs (Intel Xeon).", "Together these used 33 vCPU-minutes."]}}